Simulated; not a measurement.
{"series": "Loss of Cp from RhCpZ (Z neutral) as a radical, in the gas", "what_changes": "the ligand Z, which stays", "about": "These values are gathered from the members' own records, and the series may have further members that aren't given here. A pair of members is compared in the methods that have both. The methods disagree on it if two put it in opposite orders, each by more than any stated margin, and it's otherwise too close to tell if one is within that margin. Signs are counted likewise. A percentage is null where the mean size is within the margin. Agreement between methods doesn't show that they're right.", "quantities": [{"quantity": "the reaction's enthalpy at 298 K, in kJ/mol", "methods_and_checks": ["Single points, in Gaussian bases, on PBE0-D3(BJ) structures, with shared vibrational and spin–orbit terms. CCSD(T) is in a triple-zeta basis, with MP2's correction to quadruple zeta. A member may never have been made. The check that follows covers only the members that are marked as within it. On 30 measured transition metals' bond enthalpies (nearly all to F, Cl or methyl, and none of them to Zr or Hf), ωB97M-V is off by a mean of 18 kJ/mol (4.8%), and passes the marks that were set beforehand."], "members": [{"member": "RhCp(cod) (Z = cod, 1,5-cyclooctadiene)", "note": "ωB97M-V's reaction energy is 28 kJ/mol below CCSD(T)'s 434 (both electronic), so the main value is unsure. Its own record has more doubts.", "ωB97M-V": 388.5, "PBE0-D3(BJ)": 381.9, "r²SCAN-D4": 382.6, "ωB97M(2)": 436.0, "CCSD(T)": 416.5}, {"member": "RhCp(chd) (Z = chd, 1,3-cyclohexadiene)", "note": "ωB97M-V's reaction energy is 38 kJ/mol below CCSD(T)'s 491 (both electronic), so the main value is unsure. Its own record has more doubts.", "ωB97M-V": 435.7, "PBE0-D3(BJ)": 439.4, "r²SCAN-D4": 443.7, "ωB97M(2)": 490.4, "CCSD(T)": 474.1}, {"member": "RhCp(C4H6) (Z = C4H6, butadiene)", "note": "ωB97M-V's reaction energy is 39 kJ/mol below CCSD(T)'s 479 (both electronic), so the main value is unsure. Its own record has more doubts.", "ωB97M-V": 422.1, "PBE0-D3(BJ)": 427.1, "r²SCAN-D4": 433.0, "ωB97M(2)": 477.8, "CCSD(T)": 461.6}], "agreement": {"margin": 4.0, "all methods": {"on_each_member's_sign": {"agree": 3, "disagree": 0}, "on_each_pair's_order": {"agree": 3, "disagree": 0}}, "PBE0-D3(BJ) against ωB97M-V": {"on_each_member's_sign": {"agree": 3, "disagree": 0}, "on_each_pair's_order": {"agree": 3, "disagree": 0}, "mean_difference": 0.7, "mean_absolute_difference_as_percent_of_the_mean_size": 1.2, "mean_absolute_difference_in_changes_between_members_as_percent_of_their_mean_size": 24.6}, "r²SCAN-D4 against ωB97M-V": {"on_each_member's_sign": {"agree": 3, "disagree": 0}, "on_each_pair's_order": {"agree": 3, "disagree": 0}, "mean_difference": 4.33, "mean_absolute_difference_as_percent_of_the_mean_size": 2.0, "mean_absolute_difference_in_changes_between_members_as_percent_of_their_mean_size": 35.6}, "ωB97M(2) against ωB97M-V": {"on_each_member's_sign": {"agree": 3, "disagree": 0}, "on_each_pair's_order": {"agree": 3, "disagree": 0}, "mean_difference": 52.6, "mean_absolute_difference_as_percent_of_the_mean_size": 12.7, "mean_absolute_difference_in_changes_between_members_as_percent_of_their_mean_size": 17.4}, "CCSD(T) against ωB97M-V": {"on_each_member's_sign": {"agree": 3, "disagree": 0}, "on_each_pair's_order": {"agree": 3, "disagree": 0}, "mean_difference": 35.3, "mean_absolute_difference_as_percent_of_the_mean_size": 8.5, "mean_absolute_difference_in_changes_between_members_as_percent_of_their_mean_size": 24.4}}}]}